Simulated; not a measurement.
{"formula": "NaBa2YTe4", "space_group": "P2/m", "property": "spin–orbit splittings at the band edges", "method": {"name": "r²SCAN with spin–orbit coupling", "program": "dft", "known_error": "In our tests on 11 semiconductors with no atom heavier than tellurium, r²SCAN's split-off energies were typically 5% under the measured ones (in Carrier and Wei, arXiv:cond-mat/0403409), while its gaps are usually too narrow, and its spin splittings have had only one test against measurement (Sakano et al., arXiv:1205.3005)."}, "notes": ["The bands, and so the gap, were made self-consistent with spin–orbit coupling, with no atom moved.", "The crystal has an inversion, which with time reversal keeps every level twofold, so no band's spins are split.", "The remaining notes are on the crystal's structure and ground state.", "Without spin–orbit coupling, a narrow gap in r²SCAN+rVV10 of a compound of Sb, Te, Hg or Tl can be too wide as well as too narrow.", "With spin–orbit coupling a gap in r²SCAN+rVV10 is usually too narrow, so it needn't be nearer the real one than the gap without."], "values": {"r²SCAN_gap_without_the_coupling_eV": 1.18, "r²SCAN_gap_with_the_coupling_eV": 0.92, "valence_top_at": "Γ", "conduction_bottom_at": "Γ", "valence_spin_splitting_meV": 0, "valence_spin_splitting_coefficient_α_eV_Å": 0, "conduction_spin_splitting_meV": 0, "conduction_spin_splitting_coefficient_α_eV_Å": 0}, "structure": {"cell": {"a": 8.093, "b": 4.689, "c": 8.14, "beta": 108.8}, "sites": [["Na", "1a", 0, 0, 0], ["Ba", "1e", 0.5, 0.5, 0], ["Ba", "1g", 0.5, 0, 0.5], ["Y", "1f", 0, 0.5, 0.5], ["Te", "2m", 0.2176, 0, 0.7324], ["Te", "2n", 0.2223, 0.5, 0.2533]], "relaxed_in": "r²SCAN+rVV10", "starting_structure": "a calculated one from the Alexandria database"}, "ground_state": {"method": "r²SCAN+rVV10", "program": "dft", "energy_above_hull_meV_per_atom": 67, "magnetic_order": "none"}, "notes_on_the_results": {"notes": ["Without the coupling, the valence edge at Γ has three levels within 184 meV. With it, the second pair of levels there lies 123 meV lower than the first, and the third 878 meV lower. The closest fit to one threefold level has a split-off energy of 803 meV. That doesn't count as a value, since without the coupling another level lies 733 meV lower, and the coupling here may be strong enough to mingle the two.", "Without the coupling, the conduction edge isn't a threefold level that lies clear of the other bands, so it gets no split-off energy."]}, "run_times": {"this_property": ["r²SCAN single point, 2 runs (8 atoms): 9 s (32 k-points) and 18 s (120 k-points) on 4 vCPUs (Intel Xeon).", "r²SCAN single point with band energies (8 atoms, 32 k-points, bands at 96 k-points): 10 s on 16 vCPUs (Intel Xeon).", "r²SCAN single point with band energies (8 atoms, 32 k-points, bands at 20 k-points): 10 s on 4 vCPUs (Intel Xeon).", "r²SCAN+SOC single point with band energies (8 atoms, 32 k-points, with a search for the band edges over many further k-points): 12 s on 16 vCPUs (Intel Xeon).", "Together these used 8.3 vCPU-minutes."]}}